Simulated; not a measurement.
{"formula": "GdPaO4", "space_group": "R-3m", "property": "effective masses", "method": {"name": "r²SCAN without spin–orbit coupling or phonons, as the bare bands' conductivity masses, averaged over each edge's carriers at 300 K", "program": "The DFT code and BoltzTraP2 26.3.1"}, "notes": ["A carrier's mass is the harmonic mean over directions.", "The distance to the next band is the least at one k-point, among the states within 0.1 eV of the edge.", "The masses are averaged over magnetic domains.", "The moments are held in their order, which a real crystal may have lost at 300 K. Another order, even of nearly the same energy, can halve or double a heavy mass.", "The magnetic cell is 4 times as large as the crystal's primitive cell. That folds the bands, so the next band can be the same one, brought from another wavevector.", "In reality an actinide's 5f bands are much changed by spin–orbit coupling and by correlation, which are left out, so the figures for any edge that is made of them are only a rough guide.", "The remaining notes are on the crystal's structure and ground state.", "Few compounds of Pa have been made, so a missing competing phase is likelier than usual.", "The gap in r²SCAN is typically 20 to 30% too narrow, by our tests.", "With spin–orbit coupling a gap in r²SCAN is usually too narrow, so it needn't be nearer the real one than the gap without.", "r²SCAN can choose the wrong magnetic order, or give one to a crystal that really has none."], "caution": "Some of these results are doubtful; see the notes after them.", "structure": {"cell": {"a": 3.873, "c": 18.394}, "sites": [["Gd", "3a", 0, 0, 0], ["Pa", "3b", 0, 0, 0.5], ["O", "6c", 0, 0, 0.1315], ["O", "6c", 0, 0, 0.3819]], "relaxed_in": "r²SCAN", "starting_structure": "a calculated one from the Alexandria database"}, "values": {"electron_mass_mₑ": 3.3, "electron_masses_by_direction_mₑ": {"in the ab plane": 2.8, "along c": 5.4}, "electron_density_of_states_mass_mₑ": 6.5, "effective_density_of_conduction_states_at_300_K_per_cm3": 4.1e+20, "distance_to_the_next_conduction_band_of_its_spin_eV": 0.0, "hole_mass_mₑ": 4.6, "hole_masses_by_direction_mₑ": {"in the ab plane": 4.1, "along c": 6.3}, "hole_density_of_states_mass_mₑ": 7.7, "effective_density_of_valence_states_at_300_K_per_cm3": 5.4e+20, "distance_to_the_next_valence_band_of_its_spin_eV": 0.05}, "ground_state": {"method": "r²SCAN", "program": "dft", "energy_above_hull_meV_per_atom": 0, "magnetic_order": "antiferromagnetic"}, "notes_on_the_results": {"notes": ["Two bands of one spin meet at the conduction bottom, to within 5 meV."], "on_the_method": {"known_error": "We have no test on magnets or on bands as narrow as its electrons' and holes', whose masses depend strongly on the functional, and whose real carriers often hop as small polarons."}}, "run_times": {"this_property": ["r²SCAN single point with band energies, 7 runs (24 atoms, 128 k-points, spin-polarised): from 34 s (bands at 62 k-points) to 90 s (bands at 160 k-points) on 16 vCPUs (AMD EPYC), summing to 7.2 min.", "BoltzTraP2, band interpolation and Boltzmann transport (24 atoms, 36 bands, 583 irreducible k-points): 12 s on 4 vCPUs (AMD EPYC).", "Together these used 1.9 vCPU-hours."]}}